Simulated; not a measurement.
{"formula": "P3N5", "space_group": "C2/c", "property": "point defect", "of": {"defect": "O on N's site", "site": ["N", "8f", 0.1315, 0.3612, 0.1914]}, "method": {"name": "r²SCAN supercell at one k-point, searched from several starting structures in PBEsol, relaxed in VASP, given its energies by single points in our DFT code, corrected for its size, and set against HSE06's band edges", "program": "VASP 6.6.1 for the supercells' structures, with our DFT code for their energies, our DFT code for the band edges and the permittivity, and pydefect 0.10.1 for the correction", "known_error": "Twenty donors' levels were 0.15 eV from measured ones on average, but the seven deeper than 0.1 eV were 0.4 off and the worst 1.4; formation energies were 0.5 eV off for Schottky and Frenkel pairs, nearly all in halides, and a like calculation of neutral oxygen vacancies was 0.8 eV off. All those tests but the oxygen vacancies' had VASP's energies for the supercells, and not our DFT code's. The cells weren't relaxed again in our DFT code, which would usually change the energies only slightly. A capture's relaxation and emission peak are more sensitive to that."}, "notes": ["Charges from +1 to −1 were calculated, in a supercell of 80 atoms whose images lie 9.7 Å apart. There, at one mean-value k-point, away from Γ, VASP relaxed ten defect structures with PBEsol, and then, with r²SCAN, the best at each charge that the defect held. A relaxation stops, often at its first step in the second functional, once it is predicted to gain under 4 meV more in the first or 8 meV in the second, and that gain is counted. One that runs out of steps may have up to 50 meV left. The size correction (after Kumagai and Oba) uses a static permittivity of 7.7 to 8.7 by axis. Of three sites it is on the one that is lowest at a charge of +1, by 0.23 and 1.04 eV in PBEsol. Its other charges were started only there, and on another site its levels may differ. Of the five sites that N has, only three were calculated.", "The remaining notes are on the crystal's structure and ground state.", "A measured crystal that otherwise matches it is reported with a distortion to a lower symmetry, which the calculated one lacks.", "The gap in r²SCAN is typically 20 to 30% too narrow, by our tests."], "caution": "Some of these results are doubtful; see the notes after them.", "structure": {"cell": {"a": 8.132, "b": 5.862, "c": 9.183, "beta": 115.73}, "sites": [["P", "4e", 0, 0.4825, 0.25], ["P", "8f", 0.134, 0.2041, 0.0551], ["N", "4a", 0, 0, 0], ["N", "8f", 0.1315, 0.3612, 0.1914], ["N", "8f", 0.1448, 0.3554, 0.9001]], "relaxed_in": "r²SCAN", "starting_structure": "a measured one from the Crystallography Open Database"}, "values": {"host_band_gap_eV": 5.06, "stable_charges": [1, -1], "transition_levels": [{"charges": "+1/-1", "above_valence_band_eV": 3.1, "below_conduction_band_eV": 1.96}], "formation_energy_with_fermi_level_at_valence_band_top_eV": {"+1": -1.21, "0": 2.27, "-1": 4.98}, "formation_energy_with_fermi_level_in_mid_gap_eV": 1.32, "growth_for_these_energies": {"chemical_potentials_from_elements_at_0_K_eV": {"O": -3.22, "N": -0.68}, "in_equilibrium_with": ["elemental P", "solid P₄ON₆ from the Materials Project"]}, "capture_of_a_carrier": {"charge_before": -1, "captures": "hole", "zero_phonon_line_eV": 2.71, "relaxation_energy_eV": 1.6, "mean_phonon_energy_meV": 63, "huang_rhys_factor": 25.5, "classical_barrier_to_nonradiative_capture_eV": 0.19, "emission_peak_if_radiative_eV": 1.12, "emission_width_at_300_K_eV": 0.81}}, "ground_state": {"method": "r²SCAN", "program": "our DFT code", "energy_above_hull_meV_per_atom": 0, "magnetic_order": "none"}, "notes_on_the_results": {"notes": ["Aligned by the mean electrostatic potential, HSE06's valence-band top lies 0.64 eV below r²SCAN's, and its conduction-band bottom 0.27 eV above r²SCAN's, whose gap is 4.14 eV with the supercell's settings. Unless it is said below, a deep level stays put while those edges move, so its depth changes by that edge's shift.", "The formation energies and levels are from single points in our DFT code with r²SCAN, at the same k-point, on the structures that VASP relaxed: the perfect cell's and the defect's at charges of +1, 0 and −1. The elements' energies are our DFT code's too, as the chemical potentials are. The structures, the spins, the orbitals that decide which states count and the relaxation that follows a capture are VASP's. So are r²SCAN's own gap and band edges above.", "The level (+1/−1) takes more than one electron at once (negative U), and there the charge 0 lies 0.38 eV higher.", "At a charge of +1, it has 2 P at 1.60 Å, where N had 2 P at 1.56 Å. At a charge of −1, it has 1 P at 1.50 Å, where N had 2 P at 1.56 Å (of which 1 P is now 2.41 Å away), and lies 0.7 Å off the site, and one N atom has moved 0.8 Å away from the defect's site.", "By these energies the crystal can't form from N₂ at 1000 K and 1 bar (−1.03 eV for N), so the growth that needs the least of that gas is taken, whether or not it is the best.", "At a charge of −1 the defect can capture a hole from the valence-band top, which frees 2.71 eV. The atoms then move, by 5.4 amu^½ Å in mass-weighted distance, and give 1.60 eV to phonons, so the emission peaks at 1.12 eV. Of that relaxation, 0.25 eV is the correction for the cell's size, mostly for the ions' polarisation beyond it. The motion and its forces are only those within the cell. By the forces that set off that motion, the phonons' mean energy is 63 meV, and so the Huang–Rhys factor is 26. That makes the band 0.75 eV wide at half its height in the cold, and 0.81 eV at 300 K. The two states' parabolas cross 0.19 eV up, which is the classical barrier to capture without light. Any error in HSE06's gap passes into these energies. This capture is at the level (0/−1), 2.71 eV above the valence-band top and 2.34 eV below the conduction-band bottom. That isn't among the levels above, since the state at a charge of 0 misses being stable by 0.38 eV where it comes nearest. In that state, with one unpaired electron and 60% of the atoms' spin on one P and one O, it has 2 P at 1.56 to 1.78 Å, where N had 2 P at 1.56 Å. Stiff modes rule the phonons' mean energy, so the Huang–Rhys factor is a lower bound. In our tests in GaN, this method's emission peaks were 0.15 to 0.9 eV too low.", "With the Fermi level less than 1.21 eV above the valence-band top, or less than 0.08 eV below the conduction-band bottom, its energy is below zero, so it would form until it had pushed the Fermi level back.", "Only the nearest neighbours are listed, so longer bonds may be left out. HSE06 often makes so wide a gap too narrow, by a few tenths of an eV or, in the widest, by over 2 eV, so levels may lie further from one edge or both than is given, and one just inside the true gap may be missed. The edges' error also passes into the formation energies of charged states, and of those with a shallow or localised carrier.", "The remaining notes are on the crystal's structure and ground state.", "The crystal's relaxation began in space group Cc with 16 atoms in the primitive cell, and ended within 0.03 Å of the higher symmetry of space group C2/c."]}, "run_times": {"this_property": ["Our DFT code, r²SCAN single point, 5 runs: from 17 s (16 atoms, 50 k-points) to 91 s (80 atoms, 1 k-point, spin-polarised) on 4 vCPUs (Intel Xeon), summing to 4.2 min.", "Our DFT code, r²SCAN single point (16 atoms, 192 k-points): 9 s on 16 vCPUs (AMD EPYC).", "Our DFT code, HSE06 single point with band energies (16 atoms, 30 k-points, bands at 2 k-points): 54 s on 16 vCPUs (AMD EPYC).", "Our DFT code, r²SCAN single point with band energies (16 atoms, 120 k-points, bands at 4 k-points): 15 s on 4 vCPUs (AMD EPYC).", "Our DFT code, r²SCAN DFPT Γ-point phonons, permittivity and Born charges with their ground state (16 atoms, 50 k-points, further k-points of its own for the field's response): 37 s on 16 vCPUs (AMD EPYC).", "pydefect, finite-size charge corrections, 10 runs: 2 to 3 s each on 4 vCPUs (AMD EPYC), summing to 28 s.", "Its runs, timed or not, include those on the perfect crystal, and any on an element, but not those behind its hull of competing phases."]}}